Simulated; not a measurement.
{"material": "amorphous Ta₂O₅", "defect": "Al in place of Ta", "method": "These results are calculated by density functional theory, in the hybrid HSE06 unless a key names another functional. The film is modelled by 6 periodic cells, with no surface, which were chosen from 8 for a low energy and a wide gap. First the learned potential PET-MAD-S 1.6 quenched them from the melt at about 70 K/ps, with springs to keep hot anions from pairing. r²SCAN then aged each by keeping whichever of over 100 local disturbances lowered it, and r²SCAN+rVV10 relaxed it to zero stress. Plain r²SCAN then relaxed its atoms once more. Each site is a random Ta atom of a cell. The film only relaxes about the defect, and isn't melted or annealed with it, so an impurity that was there during growth may be bonded otherwise. Our plane-wave PAW DFT code relaxed each charge at fixed volume and spin, first in r²SCAN (500 eV) from distorted starts and from the neighbouring charges' structures, and then in HSE06 (450 eV) from the best of those, at Γ. Spin–orbit coupling and zero-point motion are left out. Charged cells have Kumagai and Oba's correction, and vertical levels that of Gake et al., both in our own code, with the film's dielectric constants from perturbation theory in r²SCAN, at Γ in one to three of its cells.", "known_error": "In our tests, mostly on vacancies, H and main-group guests in oxides and nitrides, a site's thermodynamic level in HSE06 moved by 0.05 eV in VASP at the same structures (root mean square), by 0.2 in a cell four times as large, and by 0.2 with 60% more starts, which moved a mean of six sites by 0.1. Most hardly moved, and a few by 1 eV or more. Those starts moved HSE06's vertical levels by 0.4 eV, and formation energies in both HSE06 and r²SCAN by 0.2, apart from two sites in Si₃N₄. Where we compared them, HSE06's gaps of such cells lay from about 1.5 eV under measured ones (SiO₂ and AlN) to about 1 over (Nb₂O₅), so whether a level near an edge is in a real film's gap isn't settled.", "check_against_measurements": "In HSE06, eleven vertical levels in amorphous oxides were 0.9 eV from measured absorption, photoemission and detrapping energies (root mean square), which misses our bar of 0.6, though an absorption also has the attraction that these leave out. The error in a change was 1.2 eV, against 2.1 for predicting none. HSE06's thermodynamic levels in two silicate glasses failed against redox potentials in melts: under 80% of pairs were in order, and changes were worse than predicting none. A melt compensates each charge and these cells don't, and the errors follow the defect's charge, by about 1 eV for each unit.", "definitions": "A level is the Fermi level at which two relaxed charges are equal in energy, whatever barrier lies between them. A vertical level keeps the atoms of its first charge, and has no attraction between electron and hole. Each method's edges are its own highest filled and lowest empty levels of the same cell with nothing added. They can be tail states, and they and the film's own traps can lie on the miscoordinated atoms that a fast quench leaves. U is the level at which a charge gains an electron less that at which it loses one. It is given only at sites where every carrier is on or beside the defect, and the spin on the Al changes in both steps with no bond between anions made or broken, so its mean needn't be the difference of the mean levels. A carrier counts as spread if under about half of it lies in a sphere of 15 atoms' volume. So small a cell can't hold a shallow, hydrogen-like state. A state with no unpaired electron is spin-restricted. Each method has its own state of each charge, which is the lowest that it found, except that one with a spread carrier has to be 0.7 eV lower to count, and one with a carrier trapped elsewhere 0.5 eV. Charges that weren't tried can be lower, as the film itself can trap further carriers. A bond is any contact within 0.45 Å of the covalent radii's sum that no third atom bridges at over 80°. Formation energies have the Fermi level at the method's own valence edge, and exchange atoms with fcc Al and bcc Ta. They leave out what the glass itself gained, where undoing the defect shows a gain. If the Al held all the change, its formal valence would be the charge plus 5. An atom's spin or share is that in its Voronoi cell.", "charges_tried": ["0", "−1", "−2"], "site": "2 of 6", "place_angstrom": [8.39, 6.34, 6.15], "bonds_of_the_Ta_that_was_there_in_r2scan": "O at 1.93, O at 2.02, O at 2.02, O at 2.02, O at 2.08, O at 2.09, O at 2.15 Å", "the_host_cells_atoms_by_number_of_bonds_in_r2scan": {"O": {"2": 39, "3": 36}, "Ta": {"5": 3, "6": 19, "7": 7, "8": 1}}, "structure_before_relaxing_made_from_the_r2scan_host": {"lattice_angstrom": [[10.972, 0.326, 0.178], [0.326, 10.692, 0.306], [0.178, 0.302, 11.403]], "positions_angstrom": {"O1": [9.12, 1.11, 5.41], "O2": [6.64, 9.66, 9.04], "O3": [6.94, 6.23, 7.43], "O4": [2.41, 11.3, 6.2], "O5": [-0.69, 6.85, 5.86], "O6": [0.71, 10.57, 8.87], "O7": [4.7, 2.61, 10.35], "O8": [5.0, 7.22, 8.99], "O9": [5.05, 10.96, 4.93], "O10": [4.13, 5.21, 5.41], "O11": [1.78, 2.2, 9.85], "O12": [7.24, 2.14, 0.61], "O13": [6.12, 8.64, 3.87], "O14": [2.3, 6.56, 7.61], "O15": [3.1, 6.68, 10.69], "O16": [1.21, -0.17, 0.06], "O17": [9.2, 5.9, 4.28], "O18": [11.85, 8.94, 10.78], "O19": [10.72, 2.73, 11.84], "O20": [6.11, 3.66, 3.48], "O21": [3.36, 7.73, 4.37], "O22": [10.75, 1.38, 3.61], "O23": [0.74, 7.41, 3.54], "O24": [1.09, 4.45, 0.43], "O25": [10.9, 8.22, 8.24], "O26": [6.83, 5.93, 4.72], "O27": [7.34, 10.65, 6.46], "O28": [9.76, 2.86, 9.66], "O29": [2.49, 4.42, 9.53], "O30": [5.36, 8.13, 11.57], "O31": [5.08, 6.54, 2.51], "O32": [4.83, 9.87, 7.11], "O33": [9.37, 0.71, 1.64], "O34": [8.5, 4.32, 6.14], "O35": [7.92, 8.31, 6.05], "O36": [9.06, 9.84, 4.25], "O37": [0.17, 4.16, 8.31], "O38": [1.68, 2.04, 1.8], "O39": [10.62, 2.53, 6.91], "O40": [9.73, 5.13, 11.0], "O41": [7.64, 4.14, 8.94], "O42": [5.32, 7.67, 6.09], "O43": [-1.21, 10.54, 10.7], "O44": [2.3, 7.06, 1.43], "O45": [9.37, 5.84, 7.84], "O46": [1.03, 5.11, 5.94], "O47": [9.27, 8.24, 10.52], "O48": [0.05, 4.51, 2.79], "O49": [8.17, 2.11, 7.61], "O50": [3.13, 0.96, 8.37], "O51": [4.05, 9.06, 2.14], "O52": [7.53, 6.54, 10.31], "O53": [1.52, 9.93, 2.88], "O54": [2.13, 5.14, 3.78], "O55": [3.35, 3.11, 3.4], "O56": [2.87, 3.1, 7.06], "O57": [10.34, 6.9, 1.13], "O58": [4.72, 1.64, 1.7], "O59": [1.23, 2.74, 4.7], "O60": [5.44, 5.37, 10.97], "O61": [3.26, 9.29, 9.56], "O62": [6.61, 10.23, 1.36], "O63": [3.38, 4.55, 1.39], "O64": [5.05, 10.72, 10.9], "O65": [4.38, 2.5, 5.35], "O66": [4.72, 4.62, 8.47], "O67": [7.19, 1.25, 9.94], "O68": [7.52, 7.62, 1.45], "O69": [7.94, 5.13, 1.75], "O70": [11.21, 10.17, 6.13], "O71": [0.66, 6.06, 9.71], "O72": [6.82, 1.14, 3.43], "O73": [8.72, 3.01, 3.49], "O74": [9.09, 10.19, 8.16], "O75": [5.35, 1.66, 7.69], "Ta76": [2.46, 8.34, 2.86], "Ta77": [4.45, 6.31, 12.17], "Ta78": [7.82, 4.61, 3.48], "Ta79": [5.12, 9.08, 9.89], "Ta80": [0.24, 5.82, 4.24], "Ta81": [0.33, 6.09, 7.58], "Ta82": [2.77, 3.79, 5.21], "Ta83": [5.98, 8.61, 1.94], "Ta84": [0.95, 6.64, -0.04], "Ta85": [1.78, 3.88, 2.24], "Ta86": [0.42, 0.71, 1.55], "Ta87": [5.6, 1.16, 0.05], "Ta88": [11.29, 4.23, 10.46], "Ta89": [8.83, 1.56, -0.27], "Ta90": [9.37, 9.85, 6.15], "Ta91": [8.78, 6.74, 11.74], "Ta92": [8.68, 1.03, 3.46], "Ta93": [0.26, 1.14, 5.36], "Ta94": [10.26, 9.46, 9.58], "Ta95": [5.11, 2.06, 3.51], "Ta96": [3.45, 2.87, 8.94], "Ta97": [7.32, 11.47, 8.37], "Ta98": [3.45, 6.04, 8.92], "Ta99": [6.5, 5.53, 9.11], "Ta100": [6.09, 9.38, 5.7], "Ta101": [3.84, 0.93, 6.44], "Ta102": [4.97, 6.63, 4.59], "Ta103": [2.15, 10.82, 9.91], "Ta104": [9.28, 3.69, 7.79], "Al105": [8.39, 6.34, 6.15]}}, "gap_in_hse06_ev": 4.84, "gap_in_r2scan_ev": 3.73, "levels": [{"charges": "0/−1", "above_valence_edge_in_hse06_ev": 1.88, "below_conduction_edge_in_hse06_ev": 2.97, "above_valence_edge_in_r2scan_ev": 0.95, "notes_on_hse06": ["Here a carrier lies mainly on the film's atoms beyond the defect's first neighbours at charge 0, in a trap that the film has anyway or that the defect made."]}, {"charges": "−1/−2", "above_valence_edge_in_hse06_ev": 1.48, "below_conduction_edge_in_hse06_ev": 3.36, "above_valence_edge_in_r2scan_ev": 0.72, "notes_on_hse06": ["Here the spin changes on the atoms beside the Al, and hardly on the Al itself."]}, {"charges": "0/−2", "above_valence_edge_in_hse06_ev": 1.68, "below_conduction_edge_in_hse06_ev": 3.17, "above_valence_edge_in_r2scan_ev": 0.84, "notes_on_hse06": ["Here a carrier lies mainly on the film's atoms beyond the defect's first neighbours at charge 0, in a trap that the film has anyway or that the defect made."]}], "vertical_levels": [{"from_charge": "−1", "to_charge": "−2", "above_valence_edge_in_hse06_ev": 3.21, "below_conduction_edge_in_hse06_ev": 1.64}], "states_in_hse06": [{"charge": "0", "unpaired_electrons": 0, "carriers": "some trapped elsewhere in the film", "lowest_of_the_charges_tried_at_fermi_levels": "below 1.68 eV", "formation_energy_in_r2scan_ev": 4.17, "bonds_of_the_added_Al": "O at 1.80, O at 1.86, O at 1.90, O at 1.91, O at 1.93, O at 2.04 Å", "new_bonds_between_anions": ["O1–O70 at 1.45 Å"], "trapped_pairs": [{"what": "two holes, in a new bond", "mainly_on": [{"atom": "O1", "from_the_added_atom_angstrom": 5.4, "bonds": "O at 1.45, Ta at 2.07, Ta at 2.14 Å"}, {"atom": "O70", "from_the_added_atom_angstrom": 5.4, "bonds": "O at 1.45, Ta at 2.09, Ta at 2.12 Å"}]}], "other_minima": [{"uncorrected_energy_over_this_in_hse06_ev": 0.71, "unpaired_electrons": 0, "carriers": "on or beside the defect"}, {"uncorrected_energy_over_this_in_hse06_ev": 0.92, "unpaired_electrons": 2, "carriers": "on or beside the defect"}, {"uncorrected_energy_over_this_in_hse06_ev": 1.21, "unpaired_electrons": 2, "carriers": "on or beside the defect"}], "unpaired_electrons_tried_in_either_method": [0, 2], "starts": {"HSE06": 5, "r²SCAN": 17}, "largest_force_ev_per_angstrom": 0.04, "relaxed_positions_of_atoms_that_moved_over_0.15_angstrom": {"O1": [9.51, 0.99, 5.6], "O4": [2.43, 11.45, 6.13], "O5": [-0.27, 7.29, 5.81], "O14": [2.2, 6.68, 7.67], "O17": [9.31, 5.86, 4.61], "O20": [6.31, 3.55, 3.53], "O25": [10.62, 8.26, 8.2], "O27": [7.39, 10.5, 6.47], "O29": [2.38, 4.47, 9.43], "O34": [8.17, 4.22, 6.1], "O35": [7.97, 8.03, 6.13], "O36": [9.28, 9.73, 4.59], "O37": [-0.04, 4.25, 8.35], "O39": [10.66, 2.91, 6.73], "O40": [9.67, 5.03, 11.12], "O45": [9.39, 5.87, 7.38], "O47": [9.19, 8.19, 10.68], "O52": [7.54, 6.4, 10.46], "O59": [1.33, 2.94, 4.43], "O68": [7.43, 7.52, 1.52], "O69": [8.19, 5.09, 2.08], "O70": [10.83, 10.69, 6.27], "O72": [6.95, 0.98, 3.46], "O73": [8.81, 2.78, 3.85], "O74": [9.03, 10.01, 8.23], "O75": [5.46, 1.55, 7.57], "Ta78": [8.04, 4.47, 3.82], "Ta82": [2.99, 3.86, 5.15], "Ta90": [9.51, 9.05, 6.45], "Ta91": [8.72, 6.62, 11.93], "Ta92": [8.81, 0.8, 3.59], "Ta93": [0.43, 1.49, 5.27], "Ta94": [10.18, 9.4, 9.78], "Ta95": [5.27, 2.02, 3.48], "Ta97": [7.43, 11.38, 8.31], "Ta104": [9.16, 3.76, 7.68], "Al105": [8.01, 6.14, 6.16]}}, {"charge": "−1", "unpaired_electrons": 1, "carriers": "on or beside the defect", "formation_energy_in_r2scan_ev": 5.12, "correction_included_in_hse06_ev": 0.24, "bonds_of_the_added_Al": "O at 1.80, O at 1.82, O at 1.89, O at 1.91, O at 1.96 Å", "atoms_with_most_spin": [{"atom": "O34", "spin": 0.86, "from_the_added_atom_angstrom": 2.4, "bonds": "Ta at 2.05, Ta at 2.46 Å"}], "other_minima": [{"uncorrected_energy_over_this_in_hse06_ev": 0.21, "unpaired_electrons": 1}], "unpaired_electrons_tried_in_either_method": [1], "starts": {"HSE06": 4, "r²SCAN": 10}, "largest_force_ev_per_angstrom": 0.043, "relaxed_positions_of_atoms_that_moved_over_0.15_angstrom": {"O5": [-0.28, 7.1, 5.82], "O17": [9.23, 5.81, 4.59], "O25": [10.66, 8.14, 8.33], "O34": [8.3, 3.98, 6.0], "O37": [0.04, 4.26, 8.33], "O45": [9.38, 5.66, 7.23], "O47": [9.19, 8.31, 10.66], "O69": [8.05, 5.19, 1.93], "O75": [5.42, 1.55, 7.6], "Ta78": [7.94, 4.57, 3.64], "Ta81": [0.24, 6.14, 7.46], "Ta90": [9.45, 9.69, 6.18], "Al105": [8.08, 6.4, 6.07]}}, {"charge": "−2", "unpaired_electrons": 0, "lowest_of_the_charges_tried_at_fermi_levels": "above 1.68 eV", "formation_energy_in_r2scan_ev": 5.85, "correction_included_in_hse06_ev": 0.6, "bonds_of_the_added_Al": "O at 1.82, O at 1.86, O at 1.88, O at 1.93, O at 1.99, O at 2.08 Å", "unpaired_electrons_tried_in_either_method": [0], "starts": {"HSE06": 2, "r²SCAN": 8}, "largest_force_ev_per_angstrom": 0.03, "relaxed_positions_of_atoms_that_moved_over_0.15_angstrom": {"O1": [9.22, 0.95, 5.47], "O5": [-0.28, 7.22, 5.83], "O17": [9.26, 5.94, 4.54], "O20": [6.23, 3.58, 3.61], "O25": [10.78, 8.22, 8.34], "O27": [7.47, 10.49, 6.48], "O34": [8.28, 4.21, 6.01], "O35": [7.98, 8.15, 6.06], "O36": [9.19, 9.72, 4.33], "O37": [0.01, 4.26, 8.3], "O45": [9.38, 5.86, 7.38], "O47": [9.21, 8.25, 10.66], "O69": [8.09, 5.17, 2.03], "O70": [11.35, 10.14, 6.22], "O73": [8.8, 2.9, 3.61], "O75": [5.46, 1.52, 7.56], "Ta78": [7.99, 4.54, 3.76], "Ta81": [0.22, 6.18, 7.48], "Ta90": [9.53, 9.58, 6.2], "Ta92": [8.73, 0.93, 3.57], "Ta100": [6.23, 9.24, 5.7], "Ta104": [9.2, 3.75, 7.61], "Al105": [8.08, 6.27, 6.12]}}]}